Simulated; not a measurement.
{"formula": "EuPS3", "space_group": "P2_1/c", "property": "Bader charges", "method": {"name": "r²SCAN, with Bader's analysis of the density", "program": "our DFT code", "known_error": "In our tests on over 100 crystals, our DFT code's and VASP's mean charges of an element differed by 0.01 e in the median, and by about 0.3 e at most, in perchlorates, where our DFT code's match a calculation with all the electrons."}, "notes": ["A Bader charge is not an oxidation state: in a salt it's usually smaller, and in an alloy it also counts how the atoms share the space.", "Our own script averages the atoms' charges, and gives any maximum of the density on a bond between two like atoms of a non-metal or metalloid to those atoms.", "The remaining notes are on the crystal's structure and ground state.", "r²SCAN can make the volume of a compound of divalent Eu 5% too small.", "r²SCAN puts europium's filled 4f states too high, so the real gap may be much wider than r²SCAN's.", "r²SCAN can choose the wrong magnetic order, or give one to a crystal that really has none."], "values": {"mean_charges_e": {"Eu": 1.55, "P": 1.31, "S": -0.95}, "mean_basin_volumes_Å3": {"Eu": 20.3, "P": 10.8, "S": 28.6}}, "structure": {"cell": {"a": 6.634, "b": 7.555, "c": 11.288, "beta": 124.29}, "sites": [["Eu", "4e", 0.2073, 0.1163, 0.2494], ["P", "4e", 0.132, 0.6071, 0.0661], ["S", "4e", 0.0856, 0.1989, 0.9397], ["S", "4e", 0.2812, 0.6874, 0.9599], ["S", "4e", 0.369, 0.4995, 0.2609]], "relaxed_in": "r²SCAN", "starting_structure": "a measured one from the Crystallography Open Database"}, "ground_state": {"method": "r²SCAN", "program": "our DFT code", "energy_above_hull_meV_per_atom": 0, "magnetic_order": "ferromagnetic"}, "run_times": {"this_property": ["Our DFT code, r²SCAN single point with Bader charges (20 atoms, 90 k-points, spin-polarised): 61 s on 16 vCPUs (AMD EPYC)."]}}